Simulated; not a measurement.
{"formula": "SnSe2", "space_group": "Fd-3m", "property": "dielectric response", "method": {"name": "r²SCAN perturbation theory for the field, and r²SCAN+rVV10 finite displacements for the vibrations, at 0 K", "program": "dft", "known_error": "In our tests against measurements, in r²SCAN, electronic permittivities of main-group and closed-shell compounds were typically 4% too high (65 crystals), and static ones under 20 were 4% off (85, mostly measured at room temperature)."}, "notes": ["In our tests on crystals that have gaps under 1.5 eV and no Pb or Bi, the electronic permittivity was up to 40% off.", "The indices and the reflectance, at normal incidence, hold well below the gap and above the vibrations, and the polarisability is by Clausius and Mossotti's relation.", "Tensors have x along a and y in the plane of a and b, and a Born tensor is that of the atom at its site's listed position, with a row for each direction of the field.", "The listed frequencies are harmonic, at Γ and transverse, with each degenerate set given once. Stability away from Γ wasn't calculated.", "The values leave out spin–orbit coupling."], "caution": "Some of these results are doubtful; see the notes after them.", "values": {"static_permittivity": 15.2, "electronic_permittivity": 8.39, "ionic_permittivity": 6.83, "refractive_index": 2.9, "principal_refractive_indices": [2.896, 2.896, 2.896], "birefringence": 0.0, "reflectance_below_the_gap": 0.237, "electronic_polarisability_Å3_per_formula_unit": 13.5, "static_permittivity_tensor": [[15.2, 0, 0], [0, 15.2, 0], [0, 0, 15.2]], "electronic_permittivity_tensor": [[8.39, 0, 0], [0, 8.39, 0], [0, 0, 8.39]], "born_charges_e": [{"site": "Sn", "mean": 3.84, "tensor": [[3.84, 1.15, 1.15], [1.15, 3.84, 1.15], [1.15, 1.15, 3.84]]}, {"site": "Se", "mean": -1.92, "tensor": [[-1.92, 0.35, 0.35], [0.35, -1.92, 0.35], [0.35, 0.35, -1.92]]}], "infrared_active_frequencies_cm-1": [101, 153, 237], "permittivity_that_each_adds": [1.49, 5.02, 0.32], "other_optical_frequencies_cm-1": [49, 90, 101, 115, 144, 162, 168, 180, 180, 191, 215], "highest_polar_longitudinal_frequency_cm-1": 245}, "measured": ["Measured on SnSe2 (P-3m1): electronic permittivity 9.4 (along c).", "Measured on SnSe2 (P-3m1): electronic permittivity 10.7 (in the basal plane).", "Measured on SnSe2 (P-3m1): refractive index 3.26 (at 589 nm, middle principal value).", "Measured on SnSe2 (P-3m1): refractive index 2.88 (along c).", "Measured on SnSe2 (CdI2 type, P-3m1): size of the birefringence 0.38 (single crystal, at 1000 nm).", "Measured on SnSe2 (P-3m1): static permittivity 23.2 (in the basal plane, infrared reflectivity).", "Measured on SnSe2 (P-3m1): static permittivity 10 (along c, infrared reflectivity)."], "structure": {"origin_choice": 2, "cell": {"a": 10.843}, "sites": [["Sn", "16c", 0, 0, 0], ["Se", "32e", 0.2501, 0.2501, 0.2501]], "relaxed_in": "r²SCAN+rVV10", "starting_structure": "a guess, made by putting other elements into another crystal's structure, and relaxing or resizing it with learned potentials"}, "ground_state": {"method": "r²SCAN+rVV10", "program": "dft", "energy_above_hull_meV_per_atom": 6, "magnetic_order": "none"}, "notes_on_the_results": {"notes": ["The least direct gap is only 0.72 eV in r²SCAN+rVV10, whose gaps are usually too narrow, so the electronic permittivity and the figures that grow with it may be too large. In our tests r²SCAN's ε∞ was 7% above measurement in GaAs, but 29% in Cu₂O, whose band edge has d states.", "Of the 6.83 that the ions add to the mean permittivity, 5.02 comes from the vibration at 153 cm⁻¹ (kinetic energy 58% Se and 42% Sn) and 1.49 from that at 101 cm⁻¹ (50% Sn and 50% Se). The polar vibrations' mean frequency, weighted by what each adds and taken over inverse squares, is 137 cm⁻¹.", "The lowest optical vibration's kinetic energy is 58% Sn and 42% Se, and the highest one's 65% Sn and 35% Se.", "The structure's symmetry forbids piezoelectricity.", "The remaining notes are on the crystal's structure and ground state.", "The crystal lies 6 meV per atom above another structure of this formula, a measured one (COD 1548807) in space group P-3m1.", "At its size, the gap in r²SCAN+rVV10 is typically 20 to 40% too narrow, by our tests, and can be under half the real one."]}, "run_times": {"this_property": ["r²SCAN+rVV10 finite-difference Γ-point phonons with their ground state (12 atoms, 5×5×5 k-mesh): 36 s on 16 vCPUs (AMD EPYC).", "r²SCAN DFPT permittivity and Born charges with their ground state (12 atoms, 5×5×5 k-mesh, further k-points of its own for the field's response): 27 s on 16 vCPUs (AMD EPYC).", "Together these used 17 vCPU-minutes."]}}